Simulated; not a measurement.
{"formula": "Mg4TeSe2S", "space_group": "P-4m2", "property": "point defect", "of": {"defect": "S on Se's site"}, "method": {"name": "r²SCAN+rVV10 supercell at one k-point, searched from several starting structures in PBEsol, corrected for its size, and set against HSE06's band edges", "program": "VASP 6.6.1, with our DFT code for the band edges and the permittivity, and pydefect 0.10.1 for the correction", "known_error": "This sort of defect wasn't checked systematically, but donors' levels deeper than 0.1 eV were 0.4 eV from measured ones on average, and anion vacancies' 0.6 eV, and localised holes were up to 0.8 eV too deep; formation energies were 0.5 eV off for Schottky and Frenkel pairs, nearly all in halides, and a like calculation of neutral oxygen vacancies was 0.8 eV off."}, "notes": ["Charges from +2 to −2 were calculated, in a supercell of 48 atoms whose images lie 9.5 Å apart. There, at one mean-value k-point, away from Γ, VASP relaxed 18 defect structures with PBEsol, and then, with r²SCAN+rVV10, the best at each charge that the defect held. A relaxation stops, often at its first step in the second functional, once it is predicted to gain under 4 meV more in the first or 8 meV in the second, and that gain is counted. One that runs out of steps may have up to 50 meV left. The size correction (after Kumagai and Oba) uses a static permittivity of 6.8 to 6.9 by axis.", "The remaining notes are on the crystal's structure and ground state.", "The gap in r²SCAN+rVV10 is typically 20 to 30% too narrow, by our tests."], "caution": "Some of these results are doubtful; see the notes after them.", "structure": {"cell": {"a": 4.259, "c": 11.794}, "sites": [["Mg", "2g", 0, 0.5, 0.1467], ["Mg", "2g", 0, 0.5, 0.6077], ["Te", "1a", 0, 0, 0], ["Se", "2f", 0.5, 0.5, 0.2702], ["S", "1d", 0, 0, 0.5]], "relaxed_in": "r²SCAN+rVV10", "starting_structure": "a calculated one, made by putting other elements into a structure from the Materials Project or the Crystallography Open Database and relaxing it with the learned potential PET-OMat"}, "values": {"host_band_gap_eV": 2.86, "stable_charges": [1, 0], "transition_levels": [{"charges": "+1/0", "above_valence_band_eV": 0.05, "below_conduction_band_eV": 2.81}], "formation_energy_with_fermi_level_at_valence_band_top_eV": {"+1": 0.13, "0": 0.17, "-1": 3.78}, "formation_energy_with_fermi_level_in_mid_gap_eV": 0.17, "growth_for_these_energies": {"favours_the_defect": "most", "chemical_potentials_from_elements_at_0_K_eV": {"S": -3.4, "Se": -2.95}, "in_equilibrium_with": ["the phases into which the crystal would decompose, in its place", "solid MgS from the Materials Project", "solid MgSe from the Materials Project"]}, "unpaired_electrons": {"+1": 1, "0": 0}}, "ground_state": {"method": "r²SCAN+rVV10", "program": "our DFT code", "energy_above_hull_meV_per_atom": 48, "magnetic_order": "none"}, "notes_on_the_results": {"notes": ["Aligned by the mean electrostatic potential, HSE06's valence-band top lies 0.30 eV below r²SCAN+rVV10's, and its conduction-band bottom 0.03 eV above r²SCAN+rVV10's, whose gap is 2.53 eV with the supercell's settings. These values leave out spin–orbit coupling, which narrows the ground state's gap by 0.05 eV. Unless it is said below, a deep level stays put while those edges move, so its depth changes by that edge's shift.", "At the level (+1/0) the hole is localised on a pair of Te that were 4.22 Å apart, though it is at the point of spreading. Its energy is taken from the orbital that it empties, in the distorted cell with that orbital filled, since r²SCAN would spread it out, and moves with the valence-band top from r²SCAN to HSE06.", "At a charge of 0, it has 4 Mg at 2.48 Å, where Se had 4 Mg at 2.58 Å. At a charge of +1 the defect has the localised hole. It is shared by two Te, which close from 4.22 to 3.45 Å and hold 40% of its orbital each.", "These energies put the crystal 48 meV per atom above its competing phases of other formulas, so it is taken as level with them, which narrows the chemical potentials' range or fixes them.", "These further numbers aren't settled. The distortion that traps the hole costs 1.36 eV, so that its light would peak at 1.46 eV.", "With the Fermi level at the valence-band top, the formation energy is 7.40 eV at a charge of −2. By these runs that charge is never stable, and in a larger cell the defect may not keep it.", "The level (+1/0) lies so near the valence-band top that the charge +1 may not be stable. An electron that might trap itself beside it wasn't sought. Only the nearest neighbours are listed, so longer bonds may be left out. HSE06 often makes so wide a gap too narrow, by a few tenths of an eV or, in the widest, by over 2 eV, so levels may lie further from one edge or both than is given, and one just inside the true gap may be missed. The edges' error also passes into the formation energies of charged states, and of those with a shallow or localised carrier."]}, "run_times": {"this_property": ["Our DFT code, r²SCAN single point, 2 runs (8 atoms): 8 s (50 k-points) and 14 s (196 k-points) on 4 vCPUs (AMD EPYC).", "Our DFT code, r²SCAN single point with band energies, 2 runs (8 atoms, 50 k-points): 8 s (bands at 11 k-points) and 14 s (bands at 41 k-points) on 4 vCPUs (AMD EPYC).", "Our DFT code, HSE06 single point with band energies (8 atoms, 50 k-points, bands at 3 k-points): 52 s on 16 vCPUs (AMD EPYC).", "Our DFT code, r²SCAN single point with band energies (8 atoms, 147 k-points, bands at 4 k-points): 11 s on 4 vCPUs (AMD EPYC).", "Our DFT code, r²SCAN DFPT Γ-point phonons, permittivity and Born charges with their ground state (8 atoms, 100 k-points, further k-points of its own for the field's response): 35 s on 16 vCPUs (AMD EPYC).", "pydefect, finite-size charge corrections, 19 runs: 1 to 3 s each on 4 vCPUs (AMD EPYC), summing to 42 s.", "Its runs, timed or not, include those on the perfect crystal, and any on an element, but not those behind its hull of competing phases."]}}